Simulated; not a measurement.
{"formula": "Sr2CoRh2", "space_group": "Immm", "property": "Bader charges", "method": {"name": "r²SCAN, with Bader's analysis of the density", "program": "our DFT code", "known_error": "In our tests on over 100 crystals, our DFT code's and VASP's mean charges of an element differed by 0.01 e in the median, and by about 0.3 e at most, in perchlorates, where our DFT code's match a calculation with all the electrons."}, "notes": ["A Bader charge is not an oxidation state: in a salt it's usually smaller, and in an alloy it also counts how the atoms share the space.", "Our own script averages the atoms' charges, and gives any maximum of the density on a bond between two like atoms of a non-metal or metalloid to those atoms.", "Electrons between the atoms, as in an electride, count as an atom's unless the density has a maximum there.", "The remaining notes are on the crystal's structure and ground state.", "r²SCAN puts the magnetic metals Cr, Fe and Co too low in energy beside many of their compounds, so one that has been made can seem unstable, most of all where that element is among its competing phases.", "r²SCAN can give a metal moments that are too large, or that the real one lacks, and can choose the wrong order."], "caution": "The crystal's structure or ground state is in some doubt; see the notes after the results.", "structure": {"cell": {"a": 4.213, "b": 5.504, "c": 9.493}, "sites": [["Sr", "4i", 0, 0, 0.3013], ["Co", "2b", 0, 0.5, 0.5], ["Rh", "4g", 0, 0.2542, 0]], "relaxed_in": "r²SCAN", "starting_structure": "a calculated one from the Alexandria database"}, "values": {"mean_charges_e": {"Sr": 1.26, "Co": -0.16, "Rh": -1.18}, "mean_basin_volumes_Å3": {"Sr": 19.2, "Co": 19.6, "Rh": 26.1}}, "ground_state": {"method": "r²SCAN", "program": "our DFT code", "energy_above_hull_meV_per_atom": 52, "magnetic_order": "antiferromagnetic"}, "notes_on_the_results": {"notes": ["The remaining notes are on the crystal's structure and ground state.", "In its magnetic order, a distortion shifts atoms by up to 0.01 Å, which is averaged out in the structure that is given."]}, "run_times": {"this_property": ["Our DFT code, r²SCAN single point with Bader charges, with its SCF unconverged (20 atoms, 256 k-points, spin-polarised): 3.4 min on 16 vCPUs (AMD EPYC).", "Our DFT code, r²SCAN single point with Bader charges (20 atoms, 256 k-points, spin-polarised): 11 min on 16 vCPUs (AMD EPYC).", "Together these used 3.8 vCPU-hours."]}}